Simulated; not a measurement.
{"material": "amorphous SiO₂/largely crystalline HfO₂ with an oxide layer of 50% B and 50% Mg", "family": "dipole layers between amorphous silica and largely crystalline hafnia", "design": {"dopant": "Mg", "codopant": "B", "share": 50}, "added_cations_1e14_per_cm2": {"B": 3.63, "Mg": 3.63}, "method": "Learned potentials made this structure. NEP89 quenched the two films, and PET-MAD relaxed them, and then, with every mass set to 25 u, melted the middle of the stack at 5000 K, held it at 3200 K for 4.5 ps, cooled it to 1400 K in 9 ps and then to 100 K, and relaxed it. r²SCAN at 500 eV (PAW, Γ point, dipole correction) then relaxed it for up to 12 steps, towards 0.12 eV/Å. Atoms tagged 0 stayed where the potentials put them, and those tagged 2 moved as one body. The undoped stacks' and crystalline oxides' values were calculated beforehand in the DFT code, with the same PAW files. A threshold shift is the vacuum step of a blank, which is the same stack with a layer of HfO₂, less this stack's.", "check_against_measurements": "This method missed its check: for six elements, differences between mean shifts were 0.32 V off, where 0.25 was allowed and predicting no change gives 0.44. That supports a large change's direction, and not its size. The other quantities are unchecked.", "limits": "There is no silicon channel, gate metal or fixed charge, and the layer was put at the interface by hand. The potentials have no explicit long-range electrostatics. PET-MAD's energies favour large dipoles more than r²SCAN's do, so it probably exaggerates differences between layers. The slab's free faces can set its gap. The melt's height is fixed by an assumed volume for each oxide, which the added thickness mostly repeats.", "note": "This is one small glass. Its step scatters from glass to glass by 0.6 to 1.2 V, depending on the layer, so only the mean of many is a prediction. A state's shares are as the DFT code divides it among the atoms, and another division would give other shares.", "zero_of_the_shifts": "The blank only adds HfO₂ to HfO₂, which should shift nothing, yet its vacuum step lies 0.26 ± 0.05 V from that of the stack with no layer, for an unknown cause. So the zero of these shifts is unsure by about that much, and those from the blank were mostly more negative than the measured ones. This layer's mean shift is negative from the blank and positive from the stack with no layer, so the calculation doesn't show which way it moves a threshold.", "threshold_shift_of_all_cells_V": {"mean": -0.23, "standard_error": 0.079, "cells": 127, "mean_from_the_stack_with_no_layer": 0.039}, "r2SCAN": {"vacuum_step_hafnia_less_silica_eV": -1.573, "slab_gap_eV": 4.155, "highest_filled_state_shares": {"Si": 0.0, "O": 0.92, "Hf": 0.06, "B": 0.0, "Mg": 0.01}, "lowest_empty_state_shares": {"Si": 0.0, "O": 0.39, "Hf": 0.61, "B": 0.0, "Mg": 0.0}, "threshold_shift_V": 0.029, "largest_force_left_eV_per_angstrom": 0.077, "dopants": {"B": {"effective_coordination_number": 2.94, "oxygen_bond_angstrom": 1.375, "share_of_its_oxygens_on_Si": 0.09, "share_of_its_oxygens_on_Hf": 0.73}, "Mg": {"effective_coordination_number": 4.28, "oxygen_bond_angstrom": 2.051, "share_of_its_oxygens_on_Si": 0.06, "share_of_its_oxygens_on_Hf": 0.88}}, "Si_O_Si_bridges": 46, "oxygens_on_one_Si": 4, "O_O_bonds": 0}, "structure_from_the_learned_potentials": {"cell_angstrom": [10.5, 10.5, 28.0], "elements": "Si O Si Si Si O O O O Si O O Si O O O O O Si O O Si O O Si Si O Si O Si O O O O Si O O Si O Si O O O Si Si O Si Si Si O Si O O O Si O O O O O O O O Si O O O O O Si O O Hf O Hf O O O O O O Hf O O O Hf Hf O Hf O O Hf Hf Hf O O Hf O Hf O O Hf Hf Hf O Hf O O O Hf O O Hf Hf Hf O O O O O O Hf O O Hf O O O O O O O O O O Hf O O Hf Hf O O O O O B B Mg Mg B O Mg O O Mg O O B O O O O", "tags": "000010011100010000011100110110011101101110000110110000111001101111001000221212122212212122222111211121122122221122122121122111222221111112111111111111111111111111", "positions_angstrom": [[8.664, 9.329, 6.066], [10.185, 8.838, 6.005], [7.684, 6.596, 5.919], [7.259, 2.282, 8.345], [8.728, 8.476, 11.121], [2.057, 10.131, 5.987], [5.978, 1.662, 7.551], [2.866, 5.46, 11.175], [4.549, 7.471, 11.709], [2.796, 2.377, 8.906], [9.453, 3.037, 5.072], [3.985, 9.291, 7.462], [4.941, 5.082, 6.092], [10.112, 0.017, 9.108], [10.035, 4.465, 7.321], [1.264, 8.725, 8.051], [8.048, 9.364, 7.586], [1.68, 3.224, 8.118], [7.469, 8.053, 8.386], [3.432, 9.847, 12.353], [3.585, 7.296, 9.319], [1.855, 9.975, 12.007], [6.226, 5.941, 5.576], [8.746, 0.332, 5.456], [5.284, 4.356, 9.0], [4.048, 6.4, 10.594], [8.416, 2.32, 7.23], [9.137, 0.744, 10.204], [4.155, 3.21, 9.174], [5.539, 1.998, 6.005], [4.389, 0.881, 5.735], [0.679, 6.251, 12.221], [10.152, 8.155, 10.293], [7.794, 1.367, 9.561], [3.386, 0.126, 6.776], [2.18, 1.992, 10.332], [0.604, 5.03, 9.783], [2.026, 5.938, 5.94], [8.76, 10.112, 11.307], [4.709, 9.135, 11.626], [6.768, 3.712, 8.918], [6.88, 1.986, 5.083], [7.811, 8.13, 5.318], [4.512, 8.522, 8.763], [0.859, 4.606, 8.235], [9.998, 1.963, 10.849], [1.001, 2.154, 11.423], [1.22, 8.806, 6.429], [1.273, 5.112, 11.26], [5.254, 5.384, 10.245], [9.922, 4.499, 5.692], [8.8, 5.603, 5.297], [1.813, 5.718, 7.54], [5.887, 7.891, 8.245], [1.002, 7.36, 13.362], [1.108, 3.67, 11.984], [5.995, 9.334, 12.528], [4.932, 5.23, 7.696], [3.539, 5.602, 5.474], [1.745, 9.69, 10.416], [1.306, 0.936, 12.454], [0.9, 5.006, 5.176], [4.758, 9.515, 10.045], [0.553, 9.216, 9.425], [7.667, 8.093, 9.956], [8.223, 7.697, 12.436], [4.967, 3.49, 5.781], [1.839, 7.519, 5.686], [0.983, 8.863, 12.78], [8.409, 1.913, 5.658], [7.998, 6.759, 7.534], [3.024, 1.074, 8.02], [6.304, 5.259, 21.402], [7.416, 3.509, 21.111], [2.168, 1.52, 17.533], [10.137, 0.007, 20.914], [0.247, 4.385, 14.745], [7.746, 1.76, 22.925], [5.602, 8.744, 19.229], [4.938, 1.757, 22.877], [10.136, 3.502, 20.91], [3.64, 0.006, 22.5], [2.376, 5.107, 15.579], [2.168, 0.006, 21.108], [7.417, 0.011, 21.112], [1.751, 8.704, 17.279], [1.052, 1.756, 21.391], [3.644, 1.866, 18.726], [1.054, 8.756, 21.393], [2.496, 8.758, 22.923], [2.495, 1.759, 22.917], [8.892, 3.507, 22.498], [1.054, 5.255, 21.392], [9.898, 0.041, 18.826], [7.225, 8.136, 15.346], [0.877, 5.231, 19.244], [6.305, 8.761, 21.4], [0.536, 6.877, 17.197], [6.47, 7.638, 13.564], [9.293, 4.254, 17.088], [4.888, 0.009, 20.918], [4.879, 6.878, 18.782], [9.613, 5.743, 15.59], [8.891, 0.009, 22.5], [7.748, 5.258, 22.928], [7.121, 1.786, 17.013], [10.19, 1.758, 22.87], [4.938, 5.258, 22.876], [2.166, 7.006, 21.11], [6.302, 1.76, 21.401], [3.245, 10.064, 17.673], [3.478, 1.517, 15.794], [3.64, 7.006, 22.502], [3.638, 3.506, 22.501], [4.92, 0.16, 18.802], [10.135, 7.006, 20.91], [4.938, 8.756, 22.873], [8.803, 5.344, 19.178], [2.495, 5.256, 22.922], [0.677, 0.0, 17.222], [6.171, 5.37, 19.3], [8.894, 7.007, 22.501], [7.748, 8.763, 22.927], [0.79, 1.705, 19.256], [10.18, 3.546, 18.735], [3.805, 5.013, 18.505], [4.887, 7.007, 20.917], [10.19, 5.255, 22.867], [4.887, 3.507, 20.918], [2.167, 3.508, 21.105], [10.19, 8.752, 22.869], [6.153, 6.852, 17.131], [7.258, 2.285, 15.218], [4.432, 3.455, 14.584], [6.243, 3.557, 17.358], [9.74, 7.163, 18.853], [7.721, 5.267, 15.423], [7.416, 7.01, 21.117], [7.439, 5.13, 17.659], [2.136, 5.389, 17.62], [2.427, 8.936, 15.366], [8.463, 7.014, 17.077], [8.888, 1.682, 18.164], [10.44, 7.212, 14.526], [0.843, 8.704, 19.202], [3.241, 8.15, 14.593], [1.534, 4.128, 14.985], [4.335, 10.144, 15.768], [3.856, 5.373, 14.159], [3.43, 2.641, 14.974], [4.568, 8.368, 14.661], [4.928, 3.425, 18.936], [5.686, 5.822, 13.754], [1.37, 3.414, 17.444], [6.397, 3.983, 14.69], [6.19, 1.662, 19.257], [8.784, 8.919, 18.836], [7.242, 7.439, 16.473], [5.837, 0.222, 16.976], [2.113, 2.956, 14.613], [2.633, 7.127, 13.82], [3.128, 7.3, 17.779]]}, "structure_after_r2SCAN": {"cell_angstrom": [10.5, 10.5, 28.0], "elements": "Si O Si Si Si O O O O Si O O Si O O O O O Si O O Si O O Si Si O Si O Si O O O O Si O O Si O Si O O O Si Si O Si Si Si O Si O O O Si O O O O O O O O Si O O O O O Si O O Hf O Hf O O O O O O Hf O O O Hf Hf O Hf O O Hf Hf Hf O O Hf O Hf O O Hf Hf Hf O Hf O O O Hf O O Hf Hf Hf O O O O O O Hf O O Hf O O O O O O O O O O Hf O O Hf Hf O O O O O B B Mg Mg B O Mg O O Mg O O B O O O O", "tags": "000010011100010000011100110110011101101110000110110000111001101111001000221212122212212122222111211121122122221122122121122111222221111112111111111111111111111111", "positions_angstrom": [[8.664, 9.329, 6.066], [10.185, 8.838, 6.005], [7.684, 6.596, 5.919], [7.259, 2.282, 8.345], [8.822, 8.482, 11.089], [2.057, 10.131, 5.987], [5.978, 1.662, 7.551], [2.91, 5.385, 11.073], [4.51, 7.454, 11.69], [2.809, 2.387, 8.9], [9.453, 3.037, 5.072], [3.985, 9.291, 7.462], [4.941, 5.082, 6.092], [10.171, 0.05, 9.108], [10.035, 4.465, 7.321], [1.264, 8.725, 8.051], [8.048, 9.364, 7.586], [1.68, 3.224, 8.118], [7.469, 8.053, 8.386], [3.586, 9.901, 12.346], [3.581, 7.293, 9.292], [2.004, 10.016, 12.0], [6.226, 5.941, 5.576], [8.746, 0.332, 5.456], [5.3, 4.358, 8.993], [4.059, 6.391, 10.556], [8.416, 2.32, 7.23], [9.178, 0.762, 10.199], [4.179, 3.203, 9.156], [5.539, 1.998, 6.005], [4.389, 0.881, 5.735], [0.853, 6.287, 12.242], [10.249, 8.181, 10.294], [7.827, 1.384, 9.562], [3.386, 0.126, 6.776], [2.211, 2.028, 10.337], [0.603, 5.028, 9.79], [2.026, 5.938, 5.94], [8.802, 10.113, 11.278], [4.811, 9.09, 11.624], [6.784, 3.717, 8.908], [6.88, 1.986, 5.083], [7.811, 8.13, 5.318], [4.512, 8.522, 8.763], [0.859, 4.606, 8.235], [10.037, 1.962, 10.877], [1.044, 2.167, 11.441], [1.22, 8.806, 6.429], [1.319, 5.106, 11.254], [5.294, 5.4, 10.228], [9.922, 4.499, 5.692], [8.8, 5.603, 5.297], [1.813, 5.718, 7.54], [5.887, 7.891, 8.245], [1.246, 7.378, 13.377], [1.114, 3.684, 12.002], [6.14, 9.246, 12.474], [4.932, 5.23, 7.696], [3.539, 5.602, 5.474], [1.832, 9.732, 10.411], [1.403, 0.952, 12.457], [0.9, 5.006, 5.176], [4.819, 9.49, 10.045], [0.623, 9.26, 9.434], [7.745, 8.062, 9.948], [8.432, 7.697, 12.434], [4.967, 3.49, 5.781], [1.839, 7.519, 5.686], [1.205, 8.872, 12.795], [8.409, 1.913, 5.658], [7.998, 6.759, 7.534], [3.024, 1.074, 8.02], [6.773, 5.258, 21.452], [7.885, 3.508, 21.161], [2.612, 1.523, 17.607], [10.606, 0.005, 20.964], [0.731, 4.48, 14.824], [8.216, 1.759, 22.975], [6.069, 8.742, 19.268], [5.407, 1.755, 22.927], [10.605, 3.501, 20.96], [4.109, 0.005, 22.55], [2.882, 5.111, 15.667], [2.637, 0.004, 21.158], [7.886, 0.01, 21.162], [2.18, 8.705, 17.348], [1.521, 1.755, 21.441], [4.097, 1.847, 18.792], [1.523, 8.755, 21.443], [2.965, 8.756, 22.973], [2.964, 1.758, 22.967], [9.361, 3.505, 22.548], [1.523, 5.254, 21.442], [10.351, 0.05, 18.885], [7.571, 8.166, 15.412], [1.339, 5.232, 19.298], [6.774, 8.759, 21.45], [0.966, 6.863, 17.24], [6.768, 7.686, 13.633], [9.718, 4.245, 17.133], [5.357, 0.008, 20.967], [5.332, 6.879, 18.84], [10.017, 5.772, 15.665], [9.36, 0.007, 22.55], [8.218, 5.256, 22.978], [7.587, 1.781, 17.036], [10.659, 1.756, 22.92], [5.407, 5.256, 22.926], [2.635, 7.005, 21.16], [6.771, 1.758, 21.451], [3.701, 10.062, 17.693], [3.847, 1.574, 15.822], [4.11, 7.004, 22.552], [4.107, 3.505, 22.55], [5.387, 0.153, 18.833], [10.604, 7.004, 20.96], [5.407, 8.755, 22.923], [9.26, 5.335, 19.224], [2.964, 5.255, 22.972], [1.136, 0.009, 17.304], [6.631, 5.38, 19.356], [9.363, 7.005, 22.551], [8.217, 8.761, 22.977], [1.25, 1.711, 19.312], [10.628, 3.549, 18.771], [4.273, 5.003, 18.554], [5.356, 7.006, 20.967], [10.659, 5.253, 22.917], [5.356, 3.505, 20.968], [2.636, 3.507, 21.155], [10.659, 8.75, 22.919], [6.561, 6.828, 17.176], [7.732, 2.296, 15.258], [4.907, 3.474, 14.632], [6.704, 3.533, 17.428], [10.186, 7.158, 18.91], [8.123, 5.295, 15.469], [7.885, 7.009, 21.167], [7.867, 5.122, 17.715], [2.6, 5.394, 17.694], [2.729, 8.953, 15.41], [8.868, 7.036, 17.133], [9.348, 1.696, 18.222], [10.708, 7.266, 14.568], [1.293, 8.698, 19.259], [3.506, 8.158, 14.614], [2.013, 4.184, 15.023], [4.69, 10.18, 15.806], [4.262, 5.39, 14.21], [3.869, 2.686, 14.981], [4.843, 8.365, 14.673], [5.384, 3.403, 18.99], [6.058, 5.87, 13.764], [1.817, 3.418, 17.483], [6.856, 3.976, 14.691], [6.656, 1.643, 19.304], [9.248, 8.926, 18.9], [7.642, 7.437, 16.519], [6.247, 0.261, 16.982], [2.588, 3.052, 14.531], [2.872, 7.137, 13.859], [3.561, 7.31, 17.878]]}, "run_times": ["melt and quench of 2 cells with the learned potential PET-MAD, 64 runs (162 atoms): 2,674 to 4,575 s each on 4 vCPUs (AMD EPYC, Intel Xeon).", "r²SCAN relaxation, 128 runs (162 atoms): 99 to 1,332 s each on 16 vCPUs (AMD EPYC, Intel Xeon).", "HSE06 single point, 4 runs (162 atoms): 365 to 832 s each on 16 vCPUs (AMD EPYC, Intel Xeon)."]}